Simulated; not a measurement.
{"material": "amorphous GeO₂", "defect": "holes trapped by the film itself, singly and as a closed-shell pair", "method": "These results are calculated by density functional theory, in the hybrid HSE06 unless a key names another functional. The film is modelled by 6 periodic cells, with no surface, which were chosen from 11 for a low energy and a wide gap. First the learned potential PET-MAD-S 1.6 quenched them from the melt at about 60 K/ps, with springs to keep hot anions from pairing. r²SCAN then aged each by keeping whichever of over 100 local disturbances lowered it, and r²SCAN+rVV10 relaxed it to zero stress. Plain r²SCAN then relaxed its atoms once more. Each site is one cell, with the deepest trap that was found in it at each charge. A pair can lie elsewhere than a single carrier, or switch several bonds, so U needn't be one trap's. Our plane-wave PAW DFT code relaxed each charge at fixed volume and spin, first in r²SCAN (500 eV) from distorted starts and from the neighbouring charges' structures, and then in HSE06 (450 eV) from the best of those, at the k-point (¼, ¼, ¼), with Γ too for the band edges. Spin–orbit coupling and zero-point motion are left out. Charged cells have Kumagai and Oba's correction, and vertical levels that of Gake et al., both in our own code, with the film's dielectric constants from perturbation theory in r²SCAN, at Γ in one to three of its cells.", "known_error": "In our tests, mostly on vacancies, H and main-group guests in oxides and nitrides, a site's thermodynamic level in HSE06 moved by 0.05 eV in VASP at the same structures (root mean square), by 0.2 in a cell four times as large, and by 0.2 with 60% more starts, which moved a mean of six sites by 0.1. Most hardly moved, and a few by 1 eV or more. Those starts moved HSE06's vertical levels by 0.4 eV, and formation energies in both HSE06 and r²SCAN by 0.2, apart from two sites in Si₃N₄. Where we compared them, HSE06's gaps of such cells lay from about 1.5 eV under measured ones (SiO₂ and AlN) to about 1 over (Nb₂O₅), so whether a level near an edge is in a real film's gap isn't settled.", "check_against_measurements": "In HSE06, eleven vertical levels in amorphous oxides were 0.9 eV from measured absorption, photoemission and detrapping energies (root mean square), which misses our bar of 0.6, though an absorption also has the attraction that these leave out. The error in a change was 1.2 eV, against 2.1 for predicting none. HSE06's thermodynamic levels in two silicate glasses failed against redox potentials in melts: under 80% of pairs were in order, and changes were worse than predicting none. A melt compensates each charge and these cells don't, and the errors follow the defect's charge, by about 1 eV for each unit.", "definitions": "A level is the Fermi level at which two relaxed charges are equal in energy, whatever barrier lies between them. A vertical level keeps the atoms of its first charge, and has no attraction between electron and hole. Each method's edges are its own highest filled and lowest empty levels of the same cell with nothing added. They can be tail states, and they and the film's own traps can lie on the miscoordinated atoms that a fast quench leaves. U is the level at which a charge gains an electron less that at which it loses one. A carrier counts as spread if under about half of it lies in a sphere of 15 atoms' volume. So small a cell can't hold a shallow, hydrogen-like state. A state with no unpaired electron is spin-restricted. Each method has its own state of each charge, which is the lowest that it found, except that one with a spread carrier has to be 0.7 eV lower to count. Charges that weren't tried can be lower, as the film itself can trap further carriers. A bond is any contact within 0.45 Å of the covalent radii's sum that no third atom bridges at over 80°. An atom's spin or share is that in its Voronoi cell.", "charges_tried": ["+2", "+1", "0"], "site": "2 of 6", "the_host_cells_atoms_by_number_of_bonds_in_r2scan": {"Ge": {"4": 36}, "O": {"2": 72}}, "structure_before_relaxing_made_from_the_r2scan_host": {"lattice_angstrom": [[11.994, -0.055, -0.457], [-0.064, 13.009, -0.021], [-0.457, 0.013, 11.754]], "positions_angstrom": {"Ge1": [7.3, 2.34, 7.74], "Ge2": [1.09, 11.44, 0.11], "Ge3": [5.47, 3.15, 1.85], "Ge4": [3.83, 7.28, 7.82], "Ge5": [9.53, 8.63, 2.75], "Ge6": [8.11, 8.25, 7.25], "Ge7": [3.83, 7.45, 4.79], "Ge8": [6.72, 4.62, 4.1], "Ge9": [0.98, 6.2, 7.11], "Ge10": [3.81, 0.71, 3.23], "Ge11": [1.48, 1.6, 10.77], "Ge12": [1.47, 12.85, 5.11], "Ge13": [7.43, 9.04, 10.18], "Ge14": [3.12, 9.73, 11.31], "Ge15": [3.67, 4.79, 3.41], "Ge16": [11.74, 3.31, 0.39], "Ge17": [9.01, 2.86, 5.45], "Ge18": [10.55, 12.72, -0.31], "Ge19": [7.4, 6.18, 11.47], "Ge20": [8.37, 11.04, 0.94], "Ge21": [4.8, 7.33, 10.65], "Ge22": [1.98, 1.33, 7.74], "Ge23": [4.63, 1.23, 11.28], "Ge24": [10.37, 5.74, 1.64], "Ge25": [10.98, 8.35, 5.73], "Ge26": [3.99, 10.48, 8.29], "Ge27": [5.05, 0.28, 8.36], "Ge28": [9.55, 2.2, 9.81], "Ge29": [11.16, 3.31, 3.51], "Ge30": [7.72, 5.34, 8.5], "Ge31": [1.89, 3.65, 5.6], "Ge32": [5.19, 11.58, 1.57], "Ge33": [1.78, 9.92, 6.02], "Ge34": [0.87, 13.34, 2.28], "Ge35": [10.55, 4.41, 7.74], "Ge36": [6.94, 7.78, 4.35], "O37": [7.86, 2.24, 9.4], "O38": [2.5, 1.13, 2.12], "O39": [5.7, 6.48, 11.89], "O40": [-1.41, 2.97, 9.07], "O41": [10.24, 8.97, 4.3], "O42": [6.8, 4.12, 2.42], "O43": [7.4, 3.29, 4.96], "O44": [4.49, 12.12, 3.08], "O45": [7.03, 4.07, 7.52], "O46": [4.67, 12.85, 0.51], "O47": [6.0, 2.44, 0.37], "O48": [1.86, 9.96, -0.32], "O49": [9.89, 4.22, 6.12], "O50": [8.22, 7.65, 10.91], "O51": [9.85, 2.27, 4.05], "O52": [0.22, 9.52, 6.7], "O53": [3.33, 0.41, 8.34], "O54": [7.82, 8.27, 2.91], "O55": [1.02, 1.81, 9.09], "O56": [7.39, 8.74, 5.74], "O57": [11.37, 11.22, -0.68], "O58": [2.59, 8.61, 5.21], "O59": [0.21, 3.27, 5.37], "O60": [2.58, 3.56, 4.01], "O61": [3.15, 2.06, 10.89], "O62": [9.46, 5.46, 8.6], "O63": [4.46, 10.11, 1.01], "O64": [5.26, 8.08, 3.99], "O65": [5.27, 11.62, 7.91], "O66": [11.98, 2.78, 2.06], "O67": [4.09, 4.27, 1.8], "O68": [0.99, 0.32, 6.7], "O69": [3.06, 6.42, 3.59], "O70": [5.6, 0.65, 9.97], "O71": [11.61, 5.08, 0.57], "O72": [0.65, 2.89, 11.63], "O73": [2.58, 10.77, 7.31], "O74": [4.51, 8.89, 7.85], "O75": [4.41, 6.71, 6.28], "O76": [2.59, 2.71, 6.87], "O77": [0.31, 13.44, 3.92], "O78": [5.04, 4.74, 4.51], "O79": [6.9, 11.31, 1.81], "O80": [9.74, 2.93, 11.39], "O81": [2.06, 7.32, 7.94], "O82": [3.62, 10.73, 9.97], "O83": [7.93, 9.41, 8.55], "O84": [9.83, 8.08, 7.01], "O85": [5.72, 8.79, 10.31], "O86": [9.55, 10.11, 1.82], "O87": [4.5, 6.4, 9.18], "O88": [2.08, 5.3, 6.12], "O89": [3.26, 7.99, 11.12], "O90": [7.21, 6.86, 7.81], "O91": [7.19, 5.08, 10.13], "O92": [11.65, 13.74, 0.64], "O93": [10.46, 4.89, 3.18], "O94": [1.53, 11.14, 4.8], "O95": [1.25, 11.67, 1.85], "O96": [-2.0, 0.58, 10.39], "O97": [11.81, 6.82, 5.54], "O98": [8.61, 1.74, 6.73], "O99": [5.07, 1.9, 3.04], "O100": [8.75, 5.49, 1.02], "O101": [12.15, 5.08, 7.77], "O102": [1.73, 12.87, -0.7], "O103": [9.11, 12.6, 0.67], "O104": [3.1, 0.61, 4.83], "O105": [7.48, 6.12, 4.56], "O106": [7.74, 10.5, 11.05], "O107": [5.89, 1.41, 7.34], "O108": [10.54, 7.45, 1.95]}}, "gap_in_hse06_ev": 5.3, "gap_in_r2scan_ev": 4.03, "levels": [{"charges": "+2/+1", "above_valence_edge_in_hse06_ev": 0.51, "below_conduction_edge_in_hse06_ev": 4.79, "above_valence_edge_in_r2scan_ev": -0.56}, {"charges": "+1/0", "above_valence_edge_in_hse06_ev": 0.68, "below_conduction_edge_in_hse06_ev": 4.62, "above_valence_edge_in_r2scan_ev": -0.03}, {"charges": "+2/0", "above_valence_edge_in_hse06_ev": 0.6, "below_conduction_edge_in_hse06_ev": 4.7, "above_valence_edge_in_r2scan_ev": -0.3}], "vertical_levels": [{"from_charge": "+2", "to_charge": "+1", "above_valence_edge_in_hse06_ev": 4.63, "below_conduction_edge_in_hse06_ev": 0.68}, {"from_charge": "+1", "to_charge": "0", "above_valence_edge_in_hse06_ev": 2.82, "below_conduction_edge_in_hse06_ev": 2.48}], "u_by_charge_in_hse06_ev": {"+1": 0.17}, "states_in_hse06": [{"charge": "+2", "unpaired_electrons": 0, "carriers": "bound", "lowest_of_the_charges_tried_at_fermi_levels": "below 0.51 eV", "correction_included_in_hse06_ev": 1.11, "new_bonds_between_anions": ["O38–O95 at 1.46 Å"], "trapped_pairs": [{"what": "two holes, in a new bond", "mainly_on": [{"atom": "O38", "bonds": "O at 1.46, Ge at 1.89, Ge at 2.02 Å"}, {"atom": "O95", "bonds": "O at 1.46, Ge at 1.87 Å"}]}], "unpaired_electrons_tried_in_either_method": [0], "starts": {"HSE06": 2, "r²SCAN": 16}, "largest_force_ev_per_angstrom": 0.03, "relaxed_positions_of_atoms_that_moved_over_0.15_angstrom": {"Ge2": [1.35, 11.73, 0.16], "Ge11": [1.59, 1.77, 10.68], "Ge16": [11.74, 3.44, 0.22], "Ge22": [2.07, 1.43, 7.67], "Ge28": [9.58, 2.07, 9.72], "Ge29": [11.09, 3.42, 3.61], "Ge34": [0.42, 14.12, 2.48], "Ge35": [10.59, 4.28, 7.64], "O37": [7.89, 2.07, 9.37], "O38": [2.25, 0.69, 2.01], "O40": [-1.41, 2.83, 8.96], "O46": [4.63, 12.93, 0.67], "O48": [2.1, 10.2, 0.14], "O49": [9.95, 4.07, 6.01], "O51": [9.77, 2.34, 3.93], "O55": [1.19, 2.09, 9.03], "O57": [11.65, 11.25, -0.41], "O60": [2.47, 3.65, 3.84], "O61": [3.25, 2.14, 11.0], "O62": [9.54, 5.37, 8.5], "O63": [4.82, 10.1, 0.88], "O70": [5.58, 0.52, 10.05], "O72": [0.76, 2.93, 11.73], "O73": [2.66, 10.86, 7.14], "O76": [2.69, 2.73, 6.69], "O77": [0.1, 13.48, 4.02], "O79": [7.0, 11.52, 1.91], "O80": [9.82, 2.93, 11.25], "O82": [3.42, 10.67, 9.9], "O84": [9.83, 8.24, 7.13], "O88": [1.99, 5.34, 5.97], "O93": [10.57, 4.99, 3.16], "O94": [1.37, 11.16, 4.77], "O95": [1.82, 12.29, 1.88], "O97": [11.7, 6.81, 5.67], "O99": [4.86, 1.93, 2.94], "O101": [12.21, 4.9, 7.67], "O102": [1.76, 13.04, -0.88], "O104": [2.92, 0.66, 4.66]}}, {"charge": "+1", "unpaired_electrons": 1, "carriers": "bound", "lowest_of_the_charges_tried_at_fermi_levels": "above 0.51 eV and below 0.68 eV", "correction_included_in_hse06_ev": 0.29, "atoms_with_most_spin": [{"atom": "O95", "spin": 0.64, "bonds": "Ge at 1.83, Ge at 1.93 Å"}, {"atom": "O38", "spin": 0.37, "bonds": "Ge at 1.80, Ge at 1.83 Å"}], "other_minima": [{"uncorrected_energy_over_this_in_hse06_ev": 0.33, "unpaired_electrons": 1}, {"uncorrected_energy_over_this_in_hse06_ev": 0.45, "unpaired_electrons": 1}], "unpaired_electrons_tried_in_either_method": [1], "starts": {"HSE06": 6, "r²SCAN": 8}, "largest_force_ev_per_angstrom": 0.013, "relaxed_positions_of_atoms_that_moved_over_0.15_angstrom": {"Ge2": [1.24, 11.66, 0.19], "Ge11": [1.57, 1.71, 10.71], "Ge34": [0.63, 13.88, 2.36], "O48": [2.02, 10.14, 0.08], "O55": [1.13, 1.95, 9.05], "O57": [11.54, 11.26, -0.49], "O63": [4.74, 10.12, 0.91], "O73": [2.65, 10.86, 7.15], "O77": [0.17, 13.55, 3.98], "O79": [6.97, 11.43, 1.93], "O82": [3.41, 10.69, 9.91], "O84": [9.84, 8.22, 7.11], "O92": [11.62, 13.82, 0.49], "O94": [1.36, 11.17, 4.77], "O95": [1.41, 12.17, 1.94], "O97": [11.71, 6.81, 5.66], "O104": [2.97, 0.62, 4.73]}}, {"charge": "0", "unpaired_electrons": 0, "lowest_of_the_charges_tried_at_fermi_levels": "above 0.68 eV", "unpaired_electrons_tried_in_either_method": [0], "starts": {"HSE06": 2, "r²SCAN": 3}, "largest_force_ev_per_angstrom": 0.012}]}